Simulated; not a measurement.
{"material": "amorphous Si₇₃Mg₂₇ oxide", "family": "silicate glasses and oxynitrides", "design": {"base": "Si", "second": "Mg", "second_percent": 27, "third": null, "third_percent": 0, "fourth": null, "fourth_percent": 0, "nitrogen": 0}, "nominal_atomic_percent": {"Mg": 9.89, "O": 63.37, "Si": 26.74}, "method": "One cell of this glass, which learned potentials quenched from the melt and DFT then relaxed. One cell's values scatter about the glass's. Springs kept the hot anions from pairing. So fast a quench leaves more disorder than a real glass has, and the composition may really crystallise or unmix. VASP then calculated the cells in r²SCAN+rVV10 at one k-point, without spin. A cell counts as relaxed if no force is over 0.15 eV/Å. A learned potential proposes how the ions follow a strain or a field, and directions in which it slides are pinned. That can leave one cell's modulus a fifth too high. The moduli are Voigt's averages, an upper bound. Neighbours are counted within 1.32 times the cation's usual distance to its three nearest anions, and their means are over the cations. The mean bond length averages each kind of bond's median. The formation energy is from the elements' crystals and molecules, whose runs had their own cutoff and k-meshes, with no correction. The electrons' responses are plain r²SCAN's. The spectrum is of independent electrons on a finer mesh, with the empty bands raised by HSE06's shift. Tauc's line is fitted where α is 30,000 to 200,000 per cm, and no gap is given where it ends well below the cells' lowest transitions. The index is at 633 nm, from ε∞ in a finite field, with that spectrum's dispersion.", "check_against_measurements": {"summary": "Against measurements on dense films and bulk glasses of oxides and oxynitrides, this method's mean error, and its root-mean-square error in a change, were: density 1% low and 5% (45 cases); Young's modulus 18% low and 21% (29 cases); index 1% high and 3% (34 cases); dielectric constant κ 3% low and 37% (76 cases); Tauc gap 13% low and 23% (31 cases, and 1 with no value). Over amorphous materials of all sorts, they were 1% high and 2% for 50 bond lengths, and 1% high and 13% for 53 coordination numbers. No formation energy or thermal conductivity was compared.", "properties": {"density": {"bar": "met", "least_change_taken_as_resolved": "12%"}, "Young's modulus": {"bar": "missed, with an error in a change of 21% (23% among films), against a bar of 11% and 64% for predicting no change", "least_change_taken_as_resolved": "26%"}, "refractive index": {"bar": "missed, with an error in a change of 4.1% among films, against a bar of 3.5% and 19% for predicting no change", "least_change_taken_as_resolved": "7%"}, "dielectric constant κ": {"bar": "missed, with an error in a change of 37% (45% among films), against a bar of 15% and 90% for predicting no change", "least_change_taken_as_resolved": "57%"}, "Tauc gap": {"bar": "missed, with an error in a change of 23%, against a bar of 9% and 39% for predicting no change", "least_change_taken_as_resolved": "26%"}, "mean bond length": {"bar": "missed, with an error in a change of 2.7% among films, against a bar of 2% and 22% for predicting no change", "least_change_taken_as_resolved": "4%"}, "mean coordination number": {"bar": "missed, with an error in a change of 13% (15% among films), against a bar of 10% and 69% for predicting no change", "least_change_taken_as_resolved": "17%"}}}, "atoms_in_the_cell": {"Mg": 10, "O": 64, "Si": 27}, "density_g_per_cm3": 2.28, "youngs_modulus_gpa": 65.497, "mean_coordination": 4.162, "mean_bond_length_angstrom": 1.742, "formation_energy_ev_per_atom": -2.96, "bulk_modulus_gpa": 39.086, "shear_modulus_gpa": 26.828, "failures": [], "structure_from_the_learned_potential": {"cubic_cell_side_angstrom": 11.419, "positions_angstrom": {"Mg": [[3.15, 6.449, 1.883], [5.059, 7.287, 4.168], [7.054, 2.947, 8.372], [7.701, 7.786, 5.607], [10.487, 8.789, 4.705], [0.478, 4.319, 2.049], [8.207, 3.763, 5.829], [5.321, 2.063, 10.59], [3.943, 3.729, 2.095], [6.34, 2.242, 2.996]], "O": [[1.215, 8.482, 5.463], [9.835, 1.112, 2.391], [7.319, 2.514, 4.6], [10.854, 3.765, 9.363], [9.294, 8.142, 6.83], [0.413, 7.947, 3.247], [4.624, 2.844, 3.691], [9.858, 8.226, 9.579], [2.54, 9.819, 7.42], [3.57, 8.021, 0.975], [4.833, 5.894, 7.94], [7.198, 9.735, 1.008], [4.968, 5.577, 2.69], [0.813, 3.658, 0.16], [2.777, 3.435, 9.87], [3.19, 4.857, 0.592], [6.115, 6.513, 5.668], [10.153, 5.878, 10.703], [9.449, 4.883, 4.956], [5.551, 2.928, 1.046], [10.331, 5.776, 2.576], [3.434, 1.081, 10.588], [8.138, 2.954, 1.419], [10.797, 10.505, 3.962], [8.212, 7.523, 0.036], [3.762, 9.836, 10.501], [6.834, 5.177, 0.716], [2.622, 0.844, 3.595], [2.456, 2.868, 5.211], [9.104, 7.456, 4.203], [0.872, 1.603, 9.912], [6.452, 7.477, 1.952], [6.77, 11.366, 5.328], [2.81, 1.513, 8.054], [8.201, 0.567, 0.216], [6.874, 0.55, 2.406], [4.759, 11.21, 7.999], [1.186, 6.098, 1.629], [6.952, 4.498, 7.166], [4.573, 4.369, 5.874], [3.064, 7.268, 3.805], [4.628, 1.739, 6.128], [10.167, 2.138, 0.004], [0.271, 8.608, 7.833], [7.049, 3.139, 10.355], [10.672, 7.873, 0.828], [5.584, 0.174, 0.022], [5.756, 8.171, 10.877], [0.204, 1.72, 4.131], [9.27, 0.855, 5.013], [1.271, 5.579, 9.958], [4.469, 10.011, 5.732], [10.719, 6.205, 8.17], [3.563, 7.281, 9.81], [4.829, 10.747, 3.413], [7.935, 1.928, 6.965], [1.914, 3.251, 2.714], [7.659, 5.479, 3.158], [5.276, 2.22, 8.668], [2.578, 7.22, 7.362], [6.387, 8.846, 4.51], [2.341, 9.739, 3.386], [4.808, 8.537, 7.879], [3.293, 11.135, 1.37]], "Si": [[3.986, 11.155, 11.364], [4.162, 9.901, 7.293], [3.955, 7.19, 8.251], [9.071, 1.626, 1.088], [4.125, 8.283, 10.959], [1.747, 2.162, 3.916], [10.4, 0.609, 3.882], [11.123, 5.378, 9.492], [3.291, 10.959, 2.983], [11.315, 2.739, 10.537], [6.938, 11.304, 1.001], [5.659, 5.307, 6.65], [1.652, 8.52, 7.047], [4.092, 2.98, 5.201], [4.404, 1.342, 7.665], [6.956, 3.593, 0.459], [2.114, 4.53, 10.892], [6.893, 8.238, 0.587], [6.469, 5.868, 2.138], [10.283, 7.81, 8.04], [2.424, 1.884, 9.554], [9.726, 7.428, 10.983], [9.133, 5.89, 3.791], [5.72, 10.291, 4.708], [1.88, 8.332, 3.954], [11.347, 6.996, 2.012], [7.775, 1.24, 5.502]]}}, "structure_relaxed_by_dft": {"cubic_cell_side_angstrom": 11.383, "positions_angstrom": {"Mg": [[3.142, 6.428, 1.886], [5.033, 7.251, 4.166], [7.057, 2.935, 8.357], [7.677, 7.768, 5.575], [10.442, 8.745, 4.741], [0.462, 4.302, 2.026], [8.192, 3.747, 5.811], [5.316, 2.062, 10.551], [3.913, 3.706, 2.069], [6.321, 2.247, 2.985]], "O": [[1.209, 8.474, 5.461], [9.82, 1.092, 2.383], [7.29, 2.507, 4.592], [10.816, 3.752, 9.313], [9.307, 8.151, 6.761], [0.397, 7.905, 3.253], [4.603, 2.842, 3.667], [9.793, 8.204, 9.537], [2.546, 9.797, 7.421], [3.547, 8.015, 0.997], [4.832, 5.862, 7.945], [7.186, 9.701, 1.023], [4.93, 5.551, 2.69], [0.82, 3.66, 0.142], [2.762, 3.44, 9.805], [3.193, 4.853, 0.576], [6.106, 6.496, 5.664], [10.112, 5.855, 10.662], [9.445, 4.839, 4.919], [5.536, 2.91, 1.04], [10.284, 5.753, 2.538], [3.439, 1.099, 10.543], [8.118, 2.952, 1.436], [10.769, 10.449, 3.962], [8.177, 7.482, 0.05], [3.729, 9.814, 10.465], [6.798, 5.166, 0.712], [2.615, 0.836, 3.632], [2.443, 2.885, 5.2], [9.069, 7.42, 4.178], [0.871, 1.589, 9.875], [6.413, 7.452, 1.958], [6.736, 11.324, 5.324], [2.811, 1.494, 8.01], [8.174, 0.572, 0.208], [6.872, 0.555, 2.412], [4.787, 11.175, 7.964], [1.186, 6.078, 1.617], [6.958, 4.488, 7.158], [4.574, 4.356, 5.864], [3.045, 7.236, 3.809], [4.621, 1.726, 6.088], [10.135, 2.149, 0.011], [0.289, 8.584, 7.844], [7.049, 3.124, 10.325], [10.641, 7.865, 0.814], [5.564, 0.171, 0.034], [5.724, 8.153, 10.85], [0.195, 1.709, 4.137], [9.233, 0.834, 4.994], [1.265, 5.585, 9.907], [4.447, 9.961, 5.704], [10.666, 6.19, 8.123], [3.532, 7.254, 9.794], [4.809, 10.706, 3.386], [7.922, 1.916, 6.952], [1.897, 3.23, 2.693], [7.618, 5.447, 3.157], [5.271, 2.226, 8.633], [2.585, 7.194, 7.328], [6.367, 8.81, 4.483], [2.319, 9.7, 3.356], [4.81, 8.504, 7.87], [3.257, 11.141, 1.365]], "Si": [[3.963, 11.133, 11.328], [4.167, 9.866, 7.275], [3.948, 7.159, 8.24], [9.047, 1.62, 1.092], [4.093, 8.266, 10.937], [1.734, 2.159, 3.916], [10.371, 0.591, 3.875], [11.083, 5.364, 9.445], [3.265, 10.928, 2.973], [11.281, 2.73, 10.494], [6.921, 11.268, 1.005], [5.656, 5.288, 6.648], [1.658, 8.502, 7.04], [4.082, 2.978, 5.181], [4.407, 1.338, 7.629], [6.942, 3.583, 0.462], [2.115, 4.536, 10.835], [6.863, 8.21, 0.595], [6.429, 5.843, 2.138], [10.256, 7.8, 8.008], [2.416, 1.884, 9.504], [9.684, 7.405, 10.945], [9.103, 5.856, 3.765], [5.699, 10.253, 4.681], [1.859, 8.304, 3.95], [11.307, 6.977, 1.996], [7.746, 1.229, 5.491]]}}, "run_times": ["melt and quench on the learned potential PET-MAD-S 1.6 (with VASP's single points, to correct its pressure), 6 runs (101 atoms): 3,367 to 7,083 s each on 4 vCPUs (AMD EPYC, Intel Xeon).", "r²SCAN+rVV10 relaxation in VASP, 6 runs (101 atoms): 248 to 867 s each on 16 vCPUs (AMD EPYC, Intel Xeon).", "r²SCAN response to a field in VASP, 4 runs (101 atoms): 742 to 1,487 s each on 16 vCPUs (AMD EPYC, Intel Xeon).", "r²SCAN+rVV10 force constants in VASP, 4 runs (101 atoms): 431 to 743 s each on 16 vCPUs (AMD EPYC, Intel Xeon).", "r²SCAN+rVV10 elastic constants in VASP, 6 runs (101 atoms): 826 to 1,144 s each on 16 vCPUs (AMD EPYC, Intel Xeon).", "HSE06 levels in VASP, 4 runs (101 atoms): 132 to 254 s each on 16 vCPUs (AMD EPYC).", "r²SCAN optical spectrum in VASP, 4 runs (101 atoms): 482 to 607 s each on 16 vCPUs (AMD EPYC)."]}